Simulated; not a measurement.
{"material": "amorphous SiO₂/largely crystalline HfO₂ with an oxide layer of 75% Be and 25% Ge", "family": "dipole layers between amorphous silica and largely crystalline hafnia", "design": {"dopant": "Be", "codopant": "Ge", "share": 25}, "added_cations_1e14_per_cm2": {"Be": 5.44, "Ge": 1.81}, "method": "Learned potentials made this structure. NEP89 quenched the two films, and PET-MAD relaxed them, and then, with every mass set to 25 u, melted the middle of the stack at 5000 K, held it at 3200 K for 4.5 ps, cooled it to 1400 K in 9 ps and then to 100 K, and relaxed it. r²SCAN at 500 eV (PAW, Γ point, dipole correction) then relaxed it for up to 12 steps, towards 0.12 eV/Å. Atoms tagged 0 stayed where the potentials put them, and those tagged 2 moved as one body. The undoped stacks' and crystalline oxides' values were calculated beforehand in the DFT code, with the same PAW files. A threshold shift is the vacuum step of a blank, which is the same stack with a layer of HfO₂, less this stack's.", "check_against_measurements": "This method missed its check: for six elements, differences between mean shifts were 0.32 V off, where 0.25 was allowed and predicting no change gives 0.44. That supports a large change's direction, and not its size. The other quantities are unchecked. No measured shift was compared for Be. No measured shift was compared for Ge.", "limits": "There is no silicon channel, gate metal or fixed charge, and the layer was put at the interface by hand. The potentials have no explicit long-range electrostatics. PET-MAD's energies favour large dipoles more than r²SCAN's do, so it probably exaggerates differences between layers. The slab's free faces can set its gap. The melt's height is fixed by an assumed volume for each oxide, which the added thickness mostly repeats.", "note": "This is one small glass. Its step scatters from glass to glass by 0.6 to 1.2 V, depending on the layer, so only the mean of many is a prediction. A state's shares are as the DFT code divides it among the atoms, and another division would give other shares.", "zero_of_the_shifts": "The blank only adds HfO₂ to HfO₂, which should shift nothing, yet its vacuum step lies 0.26 ± 0.05 V from that of the stack with no layer, for an unknown cause. So the zero of these shifts is unsure by about that much, and those from the blank were mostly more negative than the measured ones.", "threshold_shift_of_all_cells_V": {"mean": 0.095, "standard_error": 0.079, "cells": 124, "mean_from_the_stack_with_no_layer": 0.355}, "r2SCAN": {"vacuum_step_hafnia_less_silica_eV": -2.106, "slab_gap_eV": 4.071, "highest_filled_state_shares": {"Si": 0.03, "O": 0.94, "Hf": 0.0, "Be": 0.02, "Ge": 0.0}, "lowest_empty_state_shares": {"Si": 0.0, "O": 0.41, "Hf": 0.58, "Be": 0.0, "Ge": 0.01}, "threshold_shift_V": 0.597, "largest_force_left_eV_per_angstrom": 0.1, "dopants": {"Be": {"effective_coordination_number": 3.09, "oxygen_bond_angstrom": 1.566, "share_of_its_oxygens_on_Si": 0.47, "share_of_its_oxygens_on_Hf": 0.65}, "Ge": {"effective_coordination_number": 4.37, "oxygen_bond_angstrom": 1.785, "share_of_its_oxygens_on_Si": 0.12, "share_of_its_oxygens_on_Hf": 0.75}}, "Si_O_Si_bridges": 40, "oxygens_on_one_Si": 16, "O_O_bonds": 0}, "structure_from_the_learned_potentials": {"cell_angstrom": [10.5, 10.5, 28.0], "elements": "Si O O O O O O Si O Si O O Si O Si Si O O O O O O O Si O Si Si Si O Si O O Si O Si O O O Si Si O O O O O O Si Si O O O O O O Si Si O O O O O Si Si O O O O Si O Si O Si O Hf Hf O Hf Hf Hf O O Hf Hf O O Hf Hf O Hf O O O O O O O Hf O Hf Hf O O O Hf O O O O O O Hf O O Hf O O O Hf O O O Hf O O O Hf O Hf O O O O O O O Hf Hf O Hf Hf O O O O O O Be O Ge Be O O Be O O Ge Be O Be O O Be", "tags": "000101010101000101100110101010011100000101101001111000110010110010111110122221212221221211212122211112212211221111111222222112211121212112212111111111111111111111", "positions_angstrom": [[4.192, 7.309, 6.375], [10.113, 2.678, 7.051], [5.676, 0.878, 5.253], [4.447, 5.214, 12.039], [7.445, 2.252, 6.759], [2.547, 7.733, 16.107], [2.158, 2.069, 6.53], [2.785, 9.088, 11.966], [2.629, 6.923, 6.148], [0.328, 2.941, 11.952], [1.363, 6.406, 8.476], [2.326, 5.437, 10.622], [7.486, 5.762, 8.71], [6.693, 7.176, 8.596], [5.198, 10.013, 6.072], [8.082, 0.33, 9.859], [8.448, 8.192, 6.509], [7.617, 5.019, 10.128], [8.394, 5.168, 12.551], [10.499, 6.681, 6.108], [5.989, 3.708, 5.385], [3.797, 3.315, 10.224], [2.379, 8.085, 10.663], [3.377, 1.341, 7.325], [8.822, 7.08, 13.859], [1.363, 6.176, 6.848], [9.259, 0.529, 12.658], [5.959, 2.256, 6.136], [4.078, 10.034, 11.59], [1.162, 3.162, 7.211], [6.44, 9.789, 7.094], [7.826, 9.546, 15.281], [1.542, 6.754, 10.1], [9.11, 0.247, 11.091], [8.837, 1.728, 7.356], [5.156, 6.067, 6.016], [8.263, 9.516, 8.912], [6.666, 4.734, 7.756], [5.213, 7.354, 9.213], [0.783, 4.795, 17.764], [4.788, 8.552, 5.469], [7.83, 0.869, 13.359], [4.726, 5.843, 9.615], [4.737, 2.256, 7.236], [6.549, 0.242, 10.486], [1.644, 3.34, 8.767], [6.424, 5.077, 6.162], [5.653, 9.634, 11.371], [7.063, 2.985, 11.884], [5.866, 6.255, 17.486], [9.569, 3.422, 11.014], [8.926, 6.031, 8.026], [8.643, 1.626, 8.964], [3.774, 10.405, 6.742], [4.793, 5.543, 13.567], [8.1, 4.067, 11.353], [4.245, 7.67, 7.973], [7.83, 5.786, 5.661], [5.434, 8.301, 10.462], [1.404, 4.589, 6.525], [3.356, 5.992, 18.192], [2.524, 7.306, 14.534], [8.938, 6.659, 6.516], [8.978, 0.225, 6.744], [10.29, 1.746, 12.936], [2.813, 1.052, 8.823], [0.16, 6.743, 10.974], [2.484, 2.418, 9.78], [1.548, 2.274, 11.096], [3.85, 4.917, 10.597], [6.122, 6.383, 13.758], [8.029, 9.513, 7.301], [0.82, 9.814, 15.289], [9.658, 1.433, 22.32], [4.411, 9.266, 21.219], [0.912, 7.827, 22.743], [6.16, 1.431, 22.32], [9.551, 8.432, 15.136], [9.658, 6.682, 22.319], [4.54, 1.018, 18.69], [2.66, 8.15, 20.927], [7.908, 9.269, 21.222], [2.66, 6.679, 22.316], [4.154, 3.785, 16.429], [0.906, 5.387, 22.686], [0.91, 4.016, 21.217], [9.617, 2.362, 18.675], [7.904, 5.389, 22.692], [2.72, 1.898, 18.963], [9.66, 9.221, 17.12], [7.911, 2.581, 22.746], [0.901, 7.111, 14.181], [6.16, 2.902, 20.931], [3.457, 5.976, 14.407], [7.911, 7.83, 22.747], [4.409, 7.828, 22.745], [7.908, 4.019, 21.22], [5.602, 1.786, 13.962], [9.588, 7.684, 18.498], [7.829, 10.398, 17.228], [7.957, 9.049, 18.989], [2.66, 2.899, 20.925], [4.408, 2.578, 22.745], [6.249, 7.853, 18.693], [7.905, 0.14, 22.695], [9.648, 0.18, 20.735], [4.295, 3.586, 19.107], [5.959, 9.475, 17.487], [0.912, 2.578, 22.744], [2.655, 0.175, 20.734], [2.557, 7.815, 18.092], [7.951, 3.686, 19.122], [2.849, 9.925, 17.613], [6.156, 3.127, 15.57], [7.945, 6.571, 18.966], [7.641, 4.343, 15.555], [6.373, 9.351, 12.767], [0.91, 9.266, 21.218], [9.658, 8.154, 20.931], [6.155, 0.179, 20.735], [0.906, 0.137, 22.688], [4.41, 4.017, 21.218], [2.656, 5.425, 20.733], [1.537, 4.534, 16.343], [8.993, 6.874, 16.664], [6.16, 6.679, 22.319], [6.154, 5.428, 20.733], [7.9, 5.172, 17.415], [2.863, 2.56, 14.276], [1.179, 3.743, 18.988], [4.41, 0.136, 22.69], [2.165, 1.912, 16.96], [6.161, 8.152, 20.931], [4.337, 8.588, 19.087], [9.647, 5.429, 20.734], [6.234, 2.22, 18.781], [0.888, 10.482, 17.21], [9.659, 2.903, 20.931], [2.66, 1.43, 22.318], [10.303, 6.04, 12.769], [4.409, 5.386, 22.689], [0.881, 8.847, 18.892], [7.93, 1.188, 18.933], [0.842, 1.184, 19.003], [5.054, 4.032, 14.097], [3.154, 8.201, 13.319], [4.32, 2.667, 13.781], [1.617, 10.037, 12.461], [2.566, 3.212, 15.823], [4.434, 10.002, 18.055], [6.622, 1.531, 16.777], [0.758, 6.372, 18.193], [7.583, 6.201, 13.491], [0.667, 4.257, 12.843], [9.759, 4.209, 17.534], [4.62, 4.902, 17.809], [7.139, 9.992, 13.891], [6.177, 3.889, 17.569], [6.752, 1.914, 12.902], [9.789, 9.7, 13.42], [9.64, 1.234, 17.031], [0.84, 10.026, 13.73]]}, "structure_after_r2SCAN": {"cell_angstrom": [10.5, 10.5, 28.0], "elements": "Si O O O O O O Si O Si O O Si O Si Si O O O O O O O Si O Si Si Si O Si O O Si O Si O O O Si Si O O O O O O Si Si O O O O O O Si Si O O O O O Si Si O O O O Si O Si O Si O Hf Hf O Hf Hf Hf O O Hf Hf O O Hf Hf O Hf O O O O O O O Hf O Hf Hf O O O Hf O O O O O O Hf O O Hf O O O Hf O O O Hf O O O Hf O Hf O O O O O O O Hf Hf O Hf Hf O O O O O O Be O Ge Be O O Be O O Ge Be O Be O O Be", "tags": "000101010101000101100110101010011100000101101001111000110010110010111110122221212221221211212122211112212211221111111222222112211121212112212111111111111111111111", "positions_angstrom": [[4.192, 7.309, 6.375], [10.113, 2.678, 7.051], [5.676, 0.878, 5.253], [4.556, 5.188, 11.955], [7.445, 2.252, 6.759], [2.678, 7.625, 15.99], [2.158, 2.069, 6.53], [2.891, 9.049, 11.857], [2.629, 6.923, 6.148], [0.429, 2.881, 11.933], [1.363, 6.406, 8.476], [2.367, 5.42, 10.627], [7.486, 5.762, 8.71], [6.693, 7.176, 8.596], [5.198, 10.013, 6.072], [8.138, 0.325, 9.856], [8.448, 8.192, 6.509], [7.674, 4.983, 10.104], [8.491, 5.044, 12.494], [10.499, 6.681, 6.108], [5.989, 3.708, 5.385], [3.838, 3.301, 10.175], [2.498, 8.051, 10.564], [3.377, 1.341, 7.325], [8.947, 7.001, 13.711], [1.363, 6.176, 6.848], [9.4, 0.448, 12.584], [5.959, 2.256, 6.136], [4.183, 10.019, 11.568], [1.162, 3.162, 7.211], [6.44, 9.789, 7.094], [8.072, 9.37, 15.131], [1.605, 6.741, 10.066], [9.244, 0.223, 11.015], [8.837, 1.728, 7.356], [5.156, 6.067, 6.016], [8.263, 9.516, 8.912], [6.666, 4.734, 7.756], [5.213, 7.354, 9.213], [1.068, 4.572, 17.554], [4.788, 8.552, 5.469], [7.963, 0.742, 13.281], [4.731, 5.831, 9.554], [4.737, 2.256, 7.236], [6.641, 0.229, 10.57], [1.644, 3.34, 8.767], [6.424, 5.077, 6.162], [5.74, 9.578, 11.384], [7.228, 2.829, 11.71], [6.147, 6.031, 17.247], [9.719, 3.406, 10.952], [8.926, 6.031, 8.026], [8.643, 1.626, 8.964], [3.774, 10.405, 6.742], [4.957, 5.467, 13.472], [8.214, 3.986, 11.262], [4.245, 7.67, 7.973], [7.83, 5.786, 5.661], [5.483, 8.262, 10.475], [1.404, 4.589, 6.525], [3.65, 5.783, 17.952], [2.656, 7.2, 14.414], [8.938, 6.659, 6.516], [8.978, 0.225, 6.744], [10.385, 1.686, 12.91], [2.813, 1.052, 8.823], [0.234, 6.748, 10.948], [2.515, 2.413, 9.753], [1.633, 2.215, 11.083], [3.89, 4.896, 10.547], [6.267, 6.327, 13.679], [8.029, 9.513, 7.301], [1.098, 9.686, 15.066], [9.966, 1.113, 22.073], [4.718, 8.946, 20.972], [1.219, 7.508, 22.497], [6.467, 1.111, 22.074], [9.82, 8.265, 14.956], [9.966, 6.362, 22.072], [4.881, 0.783, 18.482], [2.968, 7.83, 20.68], [8.216, 8.949, 20.976], [2.967, 6.359, 22.069], [4.42, 3.527, 16.218], [1.214, 5.067, 22.439], [1.217, 3.696, 20.971], [9.926, 2.138, 18.419], [8.212, 5.069, 22.446], [3.027, 1.59, 18.702], [9.965, 9.01, 16.93], [8.218, 2.262, 22.5], [1.03, 6.977, 14.083], [6.467, 2.582, 20.684], [3.624, 5.896, 14.317], [8.218, 7.511, 22.5], [4.716, 7.508, 22.498], [8.215, 3.699, 20.974], [5.729, 1.656, 13.715], [9.88, 7.437, 18.284], [8.113, 10.181, 17.035], [8.247, 8.792, 18.759], [2.967, 2.579, 20.679], [4.715, 2.258, 22.498], [6.545, 7.609, 18.445], [8.212, -0.18, 22.448], [9.955, -0.14, 20.489], [4.589, 3.34, 18.861], [6.245, 9.257, 17.277], [1.219, 2.258, 22.497], [2.962, -0.145, 20.487], [2.838, 7.604, 17.958], [8.248, 3.444, 18.869], [3.137, 9.769, 17.493], [6.409, 2.919, 15.315], [8.237, 6.318, 18.743], [7.896, 4.137, 15.307], [6.462, 9.224, 12.757], [1.217, 8.946, 20.972], [9.966, 7.834, 20.684], [6.462, -0.141, 20.488], [1.214, -0.183, 22.441], [4.717, 3.697, 20.971], [2.963, 5.105, 20.487], [1.83, 4.357, 16.141], [9.277, 6.666, 16.454], [6.467, 6.36, 22.073], [6.461, 5.108, 20.486], [8.191, 4.947, 17.166], [3.061, 2.484, 13.999], [1.459, 3.489, 18.748], [4.717, -0.183, 22.444], [2.444, 1.696, 16.708], [6.468, 7.833, 20.685], [4.647, 8.353, 18.863], [9.954, 5.109, 20.487], [6.542, 2.011, 18.509], [1.178, 10.261, 16.978], [9.966, 2.584, 20.684], [2.967, 1.11, 22.071], [10.398, 5.916, 12.673], [4.716, 5.066, 22.442], [1.163, 8.595, 18.725], [8.231, 0.965, 18.718], [1.127, 0.945, 18.771], [5.281, 3.941, 13.922], [3.219, 8.137, 13.208], [4.518, 2.602, 13.536], [1.721, 10.021, 12.272], [2.814, 3.024, 15.588], [4.756, 9.785, 17.854], [6.924, 1.324, 16.538], [1.039, 6.13, 18.023], [7.713, 6.11, 13.386], [0.789, 4.167, 12.846], [10.049, 3.994, 17.294], [4.896, 4.669, 17.572], [7.323, 9.848, 13.809], [6.466, 3.681, 17.322], [6.878, 1.72, 12.666], [9.956, 9.606, 13.291], [9.936, 1.023, 16.788], [0.996, 9.964, 13.552]]}, "run_times": ["melt and quench of 2 cells with the learned potential PET-MAD, 64 runs (162 atoms): 2,275 to 5,627 s each on 4 vCPUs (AMD EPYC, Intel Xeon).", "r²SCAN relaxation, 128 runs (162 atoms): 109 to 960 s each on 16 vCPUs (AMD EPYC, Intel Xeon).", "HSE06 single point, 4 runs (162 atoms): 334 to 816 s each on 16 vCPUs (AMD EPYC, Intel Xeon)."]}